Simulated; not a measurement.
{"step": "Si–Si + HF → Si–F + H–Si", "site": "a vacancy of O", "place": "5.9 Å into the amorphous SiO₂ from interface 2, amorphous InGaZnO₄ over amorphous SiO₂", "stack": "amorphous SiO₂ on amorphous InGaZnO₄", "series": ["the reactions of one O vacancy (at O96, a vacancy of O) in a stack of amorphous SiO₂ on amorphous InGaZnO₄, by the reagent", "the step Si–Si + HF → Si–F + H–Si, at the O vacancy of amorphous SiO₂ in a stack of amorphous SiO₂ on amorphous InGaZnO₄, by its depth at interface 2, amorphous InGaZnO₄ over amorphous SiO₂"], "model": "The clean cell has 245 atoms and is 11.0 × 11.0 Å in the plane. It repeats 14 Å of amorphous InGaZnO₄ and 12 Å of amorphous SiO₂, with no vacuum. The periodic stack has 14 Å of amorphous InGaZnO₄ and 12 Å of amorphous SiO₂, with two abrupt interfaces and no hydrogen. Both glasses were melted and quenched together, with walls to keep their cations from mixing, on the learned potential NEP89, and then annealed on the learned potential PET-MAD, while a restraint kept the layers from polarising along the normal. This one was chosen from 8 that r²SCAN relaxed, by their energies, gaps, built-in fields and odd coordinations. r²SCAN aged it by keeping whichever of 644 local disturbances lowered it, and relaxed its atoms and its period at a fixed area. The disorder of so small a cell leaves a built-in field of about 0.6 V/nm in the amorphous SiO₂, in r²SCAN. It is one model of many possible local structures.", "method": "Plane-wave PAW DFT in our DFT code, with waves that fade out about a cutoff of 510 eV and end at 561, the one k-point (¼, ¼, ¼) and 0.01 eV of Gaussian smearing. A model of springs sketched routes for this step, with its possible partners and the sides from which they meet. A learned potential followed those, and proposed 3 routes. The meta-GGA r²SCAN took a single point at each one's top, and relaxed the ends of the lowest 2, with all atoms free in a fixed lattice. It ran a climbing-image nudged elastic band of five inner images on 1 of them. The screened hybrid HSE06 then relaxed that route's ends and band again. The values in the double range-separated hybrid HISS are single points on HSE06's structures. The values in r²SCAN+rVV10 and the GGA RPBE are single points on r²SCAN's structures. The periodic images of each stage's fitted dipole are removed by this study's own model of layered dielectrics. Every functional's start, top and end were solved with a search for lower electronic states. This is one step at one site of one model, and another mechanism can be lower. The energies have no vibrations, tunnelling or temperature.", "known_errors": "Against 10 measured activation energies of H₂'s reaction with dangling bonds and of the H's loss, with zero-point terms, HSE06 was 0.35 eV off on average (16% of their size). That missed our marks, but beat predicting no change between like cases. The others' mean misses were: HISS 0.36 eV (17%), r²SCAN 0.39 eV (18%). At the Si and Ge of a channel, its barriers counted from H₂ in the gas were on average 0.33 eV too low (21%), and its energies to free an H atom 0.48 eV too high (18%). Some of the measured barriers count from H₂ dissolved in the oxide, which could move that first error by 0.1 eV (6%) either way. Those are all in Si, SiGe, SiC or SiO₂, and no other material's, passivant's or step's energy was checked. In 162 cases drawn at random, a wider search from another seed found a top over 0.1 eV lower in r²SCAN for 11, by up to 1.05 eV (65% of its barrier). In 124 cases, VASP's r²SCAN barrier on the same structures differed by 0.01 eV on average (0.9%). A site alone was relaxed once from the clean stack's structure, with no search for lower forms. ", "notes": ["In r²SCAN an atom over 5 Å away moves by over 0.4 Å between the ends, so the energies may include a change in the stack itself.", "In r²SCAN another route's start, with the reactants placed otherwise, lies 0.06 eV under this one's, so the barrier from there is that much higher."], "conventions": "The reaction energy is the end's less the start's. Each is this route's own local minimum, with the reactants or the products side by side, and their lowest form can lie well under it. Atoms keep their numbers in the clean stack, but for added ones and the site's own H, which follow those, and z runs across the layers. Each near atom is given in one periodic image, so a bond may cross the cell's edge. An IAO charge is an atom's charge in our DFT code's intrinsic atomic orbitals.", "bonds_in_HSE06": {"broken": ["Si146–Si173", "F246–H247"], "formed": ["Si146–H247", "Si173–F246"]}, "barrier_eV": {"HSE06": 1.67, "HISS": 1.74, "r²SCAN": 1.54, "r²SCAN+rVV10": 1.53, "RPBE": 1.73}, "reverse_barrier_eV": {"HSE06": 2.01, "HISS": 2.24, "r²SCAN": 2.06, "r²SCAN+rVV10": 2.08, "RPBE": 1.62}, "reaction_energy_eV": {"HSE06": -0.33, "HISS": -0.5, "r²SCAN": -0.52, "r²SCAN+rVV10": -0.55, "RPBE": 0.11}, "eV over the neutral site alone and HF in the gas": {"start": {"HSE06": -0.09, "HISS": -0.12, "r²SCAN": -0.26, "r²SCAN+rVV10": -0.41, "RPBE": 0.12}, "top": {"HSE06": 1.58, "HISS": 1.62, "r²SCAN": 1.28, "r²SCAN+rVV10": 1.12, "RPBE": 1.85}, "end": {"HSE06": -0.43, "HISS": -0.62, "r²SCAN": -0.78, "r²SCAN+rVV10": -0.96, "RPBE": 0.23}}, "agreement_of_the_functionals": {"spread_of_the_barrier": "0.21 eV, or 13% of HSE06's barrier", "all_give_the_reaction_energy_one_sign": false}, "paths": {"HSE06": {"distance_along_it_angstrom": [0.0, 0.86, 1.52, 2.66, 4.2, 5.33, 6.75], "uncorrected_energy_eV": [0.0, 0.08, 0.02, 0.27, 1.67, 0.02, -0.33], "lengths_angstrom": {"Si146–Si173": [2.34, 2.35, 2.34, 2.36, 2.6, 3.03, 3.27], "Si146–H247": [3.43, 3.42, 3.43, 2.76, 1.83, 1.46, 1.45], "Si173–F246": [2.94, 3.01, 2.98, 2.7, 1.95, 1.62, 1.58], "F246–H247": [0.93, 0.92, 0.93, 0.92, 1.18, 1.92, 2.1]}}, "r²SCAN": {"distance_along_it_angstrom": [0.0, 0.79, 1.65, 2.68, 3.66, 4.63, 5.54], "uncorrected_energy_eV": [0.0, 0.13, 0.53, 1.54, -0.01, -0.41, -0.52], "lengths_angstrom": {"Si146–Si173": [2.34, 2.35, 2.4, 2.6, 2.98, 3.16, 3.28], "Si146–H247": [3.42, 2.97, 2.42, 1.84, 1.47, 1.45, 1.45], "Si173–F246": [2.9, 2.75, 2.59, 1.99, 1.64, 1.6, 1.58], "F246–H247": [0.94, 0.93, 0.93, 1.19, 1.9, 2.02, 2.12]}}}, "hydrogen's_vibrations_in_r²SCAN": {"moving_atoms_with_all_others_held": ["H247"], "harmonic_modes_per_cm": {"start": [471, 713, 3582], "top": ["886i", 799, 1774], "end": [856, 1025, 2384]}, "zero_point_energy_to_add_eV": {"barrier": {"H": -0.136, "D": -0.096}, "reverse_barrier": {"H": -0.105, "D": -0.074}, "reaction_energy": {"H": -0.031, "D": -0.022}}}, "rates": {"about": "Estimates as (kT/h) exp(−barrier/kT), with any zero-point term above, and with no entropy or tunnelling. They are for atoms that already lie as at that end, so the supply of a reactant isn't in them. A barrier under 0.15 eV has none, nor has a path with no top between its ends, or an end that is held or that lies over a dip. The isotope ratio is from the harmonic partition functions of the modes above. An error of 0.1 eV is a factor of 18 at 125 °C, and of 6 at 400 °C.", "forward at 125 °C": {"log10_per_second": {"HSE06": -6.5, "HISS": -7.4, "r²SCAN": -4.9, "r²SCAN+rVV10": -4.7, "RPBE": -7.3}, "spread_in_decades": 2.7, "rate_over_that_with_D_for_every_moving_H": 3.7}, "forward at 400 °C": {"log10_per_second": {"HSE06": 1.7, "HISS": 1.1, "r²SCAN": 2.6, "r²SCAN+rVV10": 2.7, "RPBE": 1.2}, "spread_in_decades": 1.6, "rate_over_that_with_D_for_every_moving_H": 2.4}, "reverse at 125 °C": {"log10_per_second": {"HSE06": -11.2, "HISS": -14.1, "r²SCAN": -11.8, "r²SCAN+rVV10": -12.1, "RPBE": -6.3}, "spread_in_decades": 7.8, "rate_over_that_with_D_for_every_moving_H": 2.5}, "reverse at 400 °C": {"log10_per_second": {"HSE06": -1.1, "HISS": -2.8, "r²SCAN": -1.5, "r²SCAN+rVV10": -1.6, "RPBE": 1.8}, "spread_in_decades": 4.6, "rate_over_that_with_D_for_every_moving_H": 1.8}}, "electrons_in_HSE06": {"gap of amorphous InGaZnO₄, eV": 2.62, "start": {"iao_charges": {"F246": -0.51, "H247": 0.47, "Si173": 1.36, "Si146": 1.44}, "localised orbitals over the valence edge of amorphous InGaZnO₄": [{"eV": 0.05, "spin": "both", "filling": 1.0, "largest_shares": {"Si173": 0.24, "Si146": 0.22, "O77": 0.12, "O197": 0.08}}]}, "top": {"iao_charges": {"F246": -0.52, "H247": 0.21, "Si173": 1.58, "Si146": 1.48}, "localised orbitals over the valence edge of amorphous InGaZnO₄": [{"eV": 0.27, "spin": "both", "filling": 1.0, "largest_shares": {"F246": 0.2, "H247": 0.2, "Si146": 0.12, "O77": 0.1}}]}, "end": {"iao_charges": {"F246": -0.53, "H247": -0.22, "Si173": 1.86, "Si146": 1.64}}}, "ends_in_HSE06": {"start": [{"atom": "F246", "bonds_angstrom": {"H247": 0.934}}, {"atom": "H247", "bonds_angstrom": {"F246": 0.934}}, {"atom": "Si173", "bonds_angstrom": {"O84": 1.626, "O126": 1.627, "O77": 1.63, "Si146": 2.344}, "bond_angles_degrees": [97.8, 102.0, 109.0, 110.5, 110.7, 125.3]}, {"atom": "Si146", "bonds_angstrom": {"O193": 1.614, "O197": 1.629, "O236": 1.646, "Si173": 2.344}, "bond_angles_degrees": [101.8, 107.4, 107.4, 109.4, 112.6, 117.9]}], "end": [{"atom": "F246", "bonds_angstrom": {"Si173": 1.576}}, {"atom": "H247", "bonds_angstrom": {"Si146": 1.452}}, {"atom": "Si173", "bonds_angstrom": {"F246": 1.576, "O126": 1.604, "O84": 1.604, "O77": 1.618}, "bond_angles_degrees": [101.5, 101.7, 104.8, 112.6, 113.2, 122.5]}, {"atom": "Si146", "bonds_angstrom": {"H247": 1.452, "O193": 1.613, "O197": 1.617, "O236": 1.631}, "bond_angles_degrees": [101.5, 105.0, 107.6, 111.9, 114.4, 116.1]}]}, "near_atoms_in_HSE06_angstrom": {"start": {"H247": [0.45, -1.75, 0.51], "F246": [0.9, -1.14, 1.05], "Si173": [0.86, 1.59, -0.04], "Si146": [-1.08, 0.85, -1.13], "O193": [-1.18, -0.72, -1.5], "O93": [-1.59, 0.42, 1.94], "O84": [2.17, 0.82, -0.61], "O126": [1.01, 1.78, 1.57], "O236": [-2.45, 1.26, -0.34], "O77": [0.82, 3.14, -0.56], "Si168": [-0.65, -2.17, -1.95], "O197": [-1.0, 1.67, -2.54], "O240": [-0.34, -2.92, -0.54], "Si166": [-2.89, 1.02, 1.2], "O76": [0.66, -2.11, -2.84], "Si154": [-1.22, 0.46, 3.52], "O99": [-0.09, -0.64, 3.83], "Si142": [3.77, 0.83, -0.42], "Si160": [2.04, 2.1, 2.76], "Si161": [-0.06, 2.6, -3.46], "O110": [4.19, 0.04, 0.93], "O112": [1.45, 2.03, -3.5], "O217": [2.12, 0.74, 3.66], "Si150": [-0.1, -4.3, 0.28], "Si159": [0.53, 4.47, -1.4], "O129": [-0.94, -4.24, 1.62], "Si152": [1.45, -0.6, 4.33], "O113": [1.46, -4.4, 0.69], "O139": [4.22, 2.38, -0.28], "O118": [2.2, -2.04, 4.01], "O80": [1.93, 5.28, -1.5]}, "top, those over 0.1 Å from the start": {"H247": [0.0, 0.0, 0.0], "F246": [0.81, -0.42, 0.75], "Si173": [0.94, 1.42, 0.08], "Si146": [-1.19, 0.68, -1.22], "O193": [-1.43, -0.88, -1.57], "O84": [2.28, 1.0, -0.71], "O126": [1.19, 1.93, 1.6], "O77": [0.4, 2.84, -0.54], "Si168": [-0.74, -2.27, -2.0], "O197": [-0.98, 1.49, -2.59], "O240": [-0.39, -3.08, -0.67], "O76": [0.57, -2.05, -2.88], "Si142": [3.87, 0.88, -0.44], "Si160": [2.19, 2.12, 2.83], "Si159": [0.37, 4.27, -1.26], "O129": [-0.91, -4.13, 1.65], "O139": [4.38, 2.4, -0.22], "O80": [1.84, 4.94, -1.34]}, "end, those over 0.1 Å from the start": {"H247": [0.02, 0.31, -0.98], "F246": [0.62, 0.27, 1.03], "Si173": [1.14, 1.58, 0.32], "Si146": [-1.34, 0.45, -1.49], "O193": [-1.73, -1.08, -1.79], "O84": [2.31, 1.08, -0.66], "O126": [1.7, 2.42, 1.56], "O236": [-2.44, 1.04, -0.44], "O77": [0.14, 2.64, -0.37], "Si168": [-0.83, -2.4, -2.09], "O197": [-1.2, 1.38, -2.8], "O240": [-0.41, -3.15, -0.74], "O76": [0.49, -2.04, -2.91], "O99": [0.0, -0.53, 3.79], "Si142": [3.9, 0.9, -0.38], "Si160": [2.47, 2.24, 2.95], "Si161": [-0.2, 2.48, -3.46], "O112": [1.34, 2.0, -3.49], "O217": [2.27, 0.75, 3.56], "Si159": [0.25, 4.1, -1.12], "O129": [-0.9, -4.04, 1.64], "Si152": [1.54, -0.53, 4.3], "O113": [1.42, -4.52, 0.67], "O139": [4.45, 2.39, -0.08], "O80": [1.78, 4.63, -1.14]}}, "run_times": ["r²SCAN relaxation in our DFT code (245 atoms): 102 s on 16 vCPUs (AMD EPYC).", "r²SCAN single point with a search for lower states in our DFT code, 5 runs (244 to 246 atoms): 126 to 240 s each on 16 vCPUs (AMD EPYC, Intel Xeon).", "sketches of the reaction's routes from a model of springs: 10 s on 2 vCPUs (AMD EPYC).", "searches for saddles and their ends with a learned potential, and not DFT (246 atoms): 92 s on one shared H100.", "r²SCAN single point in our DFT code, 3 runs (246 atoms): 73 to 98 s each on 16 vCPUs (Intel Xeon).", "r²SCAN relaxation of a reaction's end in our DFT code, 5 runs (244 to 246 atoms): 94 to 208 s each on 16 vCPUs (AMD EPYC, Intel Xeon).", "r²SCAN elastic band in our DFT code (246 atoms): 973 s on 16 vCPUs (AMD EPYC).", "HSE06 relaxation in our DFT code (245 atoms): 22 s on one H200.", "HSE06 single point with a search for lower states in our DFT code, 5 runs (244 to 246 atoms): 34 to 45 s each on one H200.", "HSE06 relaxation of a reaction's end in our DFT code, 3 runs (244 to 246 atoms): 16 to 22 s each on one H200.", "HSE06 elastic band in our DFT code (246 atoms): 141 s on one H200.", "HISS single point with a search for lower states in our DFT code, 5 runs (244 to 246 atoms): 53 to 61 s each on one H200.", "RPBE single point with a search for lower states in our DFT code, 5 runs (244 to 246 atoms): 87 to 263 s each on 16 vCPUs (AMD EPYC, Intel Xeon).", "r²SCAN+rVV10 single point with a search for lower states in our DFT code, 5 runs (244 to 246 atoms): 108 to 356 s each on 16 vCPUs (AMD EPYC, Intel Xeon).", "r²SCAN displacements of hydrogen in our DFT code, 3 runs (246 atoms): 173 to 355 s each on 16 vCPUs (AMD EPYC, Intel Xeon)."]}